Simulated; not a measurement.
{"property": "adsorption energy", "adsorbate": "GaCl3", "adsorbate_name": "gallium trichloride", "adsorbate_formula": "Cl3Ga", "surface": "bare W(110)", "series": ["Adsorption of compounds of Ga on bare W(110), changing the ligands", "Adsorption of the compounds MCl3 on bare W(110), changing the central atom M", "Adsorption of GaCl3 on the close-packed faces of bare metals, changing the metal", "Adsorption of GaCl3 on the metals, nitrides and oxides that meet in selective deposition, changing the surface"], "definition": "The energy of the slab with one adsorbate, less those of the relaxed clean slab and the free adsorbate, so that a negative one means binding. It has no zero-point, thermal or spin–orbit term.", "method": "Plane-wave PAW DFT, with a dipole correction and Gaussian smearing of 0.2 eV, extrapolated to none. r²SCAN+rVV10 relaxed the slabs at a cutoff of 570 eV with a Γ-centred 3×3 mesh. rev-vdW-DF2 and vdW-DF2 each relaxed the lowest structure and its references again, with no search of its own (so a looser form may be lower in it) and with the slab scaled to its own lattice, at 510 eV (570 for vdW-DF2). The free adsorbate is in a box, at Γ with 0.01 eV of smearing. The DFT code's cutoffs are the middle of a smooth edge, and its single points have its search for lower electronic states. The slab's runs have no spin.", "slab": "The slab was cut from the bulk crystal, with 4 atomic layers. The lowest 2 are held at the bulk's places. Its cell has 64 W, and one adsorbate on one side, which is 0.88 per nm².", "search": "The learned potential PET-MAD with D3 and another learned potential proposed poses from 208 starts and 48 further moves. DFT took a few steps in 12 trials, and went on to relax 3. The search was for the whole molecule, and didn't look for its reactions, whose products may lie much lower. Starts were put in contact, so a barrier may lie between the gas and a structure here.", "known_errors": "Against 16 measured energies of NH₃ and small organic molecules on Cu, Ag, Au and Pt, r²SCAN+rVV10 failed our check. It missed them by 0.22 eV on average (31% of their mean), always binding too strongly, and changes between like cases by 0.22 eV (42%). The other methods' errors in the energies were 11% in rev-vdW-DF2, 34% in vdW-DF2 and 55% in RPBE (4 cases). None of those adsorbates had Cl or Ga. Against the RPA on its own structures, on Cu, Ru, Mo and TiN, r²SCAN+rVV10 bound molecules more strongly by 0.42 eV on average (44%, in 38 cases), and atoms and radicals by 0.45 eV (12%, in 17). rev-vdW-DF2 did so by 21% and 13%. In 70 random cases, two searches that were at least as thorough as this one differed by over 0.05 eV in five (by up to 1.2 eV, or about 50%), and in a sixth only one of them found a minimum with the molecule whole. So a lower structure is missed in a few per cent or more. In 25 cases, 1.3 to 2 times the area moved the energy by 0.02 eV on average (1%), and 0.19 at most. On ten metallic faces two more held layers moved CO's and O's energies by 0.06 eV on average (2%), and by 0.13 at most.", "notes": ["The energies count from a single molecule, but its vapour can be largely dimers or larger clusters, from which it would bind less strongly."], "adsorption_energy_eV": {"r²SCAN+rVV10": -2.99, "rev-vdW-DF2": null, "vdW-DF2": null}, "why_null": {"rev-vdW-DF2": "It didn't keep this form in that functional. It is split into Ga (bonded to the surface's W) and 3 × Cl (bonded to the surface's W). Within the adsorbate 3 Ga–Cl bonds opened.", "vdW-DF2": "It didn't keep this form in that functional. It is split into Ga (bonded to the surface's W) and 3 × Cl (bonded to the surface's W). Within the adsorbate 3 Ga–Cl bonds opened."}, "lower_product_from_another_start": {"about": "So in r²SCAN+rVV10 the whole adsorbate is at best metastable. The barrier to this wasn't calculated and may be high, and other products may lie lower.", "binding": "It is split into ClGa (bonded to the surface's W) and 2 × Cl (bonded to the surface's W). Within the adsorbate 2 Ga–Cl bonds opened.", "energy_from_the_same_zero_eV": {"r²SCAN+rVV10": -4.94, "rev-vdW-DF2": -4.52, "vdW-DF2": -3.43}}, "log10_of_the_desorption_rate_per_s": {"about": "Only an estimate, which takes the binding energy for the barrier. Its prefactor of 1e16 per second is assumed, and could be off by two or three powers of ten. Each 0.1 eV of error in the energy is about another, and r²SCAN+rVV10 mostly binds too strongly, so the true rate is probably higher. A reaction may come first.", "150 °C": {"r²SCAN+rVV10": -20}, "300 °C": {"r²SCAN+rVV10": -10}}, "in_r²SCAN+rVV10": {"geometry": {"about": "A bond here is a distance within 0.4 Å of the sum of two covalent radii, or 0.3 Å with H.", "binding": "Its Ga is bonded to 3 W of the surface; 3 of its Cl are each bonded to 1 W of the surface.", "bonds_to_the_surface": {"adsorbate Ga (which had bonds to 3 Cl) to surface W": {"ang": [2.62, 2.73, 2.73], "bond_index_ICOBI": [0.34, 0.28, 0.28]}, "adsorbate Cl (which had bonds to 1 Ga) to surface W": {"ang": [2.71, 2.78, 2.78], "bond_index_ICOBI": [0.25, 0.23, 0.23]}}, "height_of_its_lowest_Ga_over_the_outermost_W_ang": 2.12, "its_most_changed_bonds_free_and_adsorbed_ang": {"Ga–Cl": [[2.1, 2.309], [2.1, 2.226], [2.1, 2.226]]}, "angles_free_and_adsorbed_deg": {"at its bonded Ga": [[120.0, 120.0, 120.0], [110.7, 110.7, 114.3]]}, "largest_move_in_the_slab_but_for_H_ang": {"W": 0.1}, "shortest_distance_to_its_periodic_images_ang": 7.25}, "parts_of_the_energy_eV": {"straining_the_slab": 0.18, "straining_the_adsorbate": 1.01, "joining_the_two_in_those_shapes": -4.18}, "rVV10's_term_within_the_whole_eV": -0.59, "bader_charges_e": {"net_on_the_adsorbate's_atoms": -0.85, "at_its_closest_bonds_before_and_after": {"adsorbate Ga (which had bonds to 3 Cl)": [1.61, 0.92], "adsorbate Cl (which had bonds to 1 Ga)": [-0.54, -0.6], "surface W": [-0.06, 0.16]}}, "dipole_of_the_free_adsorbate_debye": 0.0, "work_function_clean_and_covered_eV": [4.99, 4.92], "d_band_centre_of_the_clean_site_from_the_fermi_level_eV": {"W": 0.0}, "vibrations": {"about": "Harmonic and unscaled. The slab is fixed but for atoms bonded to the adsorbate (unless 6.5 or more times as heavy as their partner), so some modes are partly the slab's. The zero-point change is with all of it fixed. The adsorbed list has only modes with over 12% of their kinetic energy on the adsorbate. Modes against the surface are rough, and those under 100 cm⁻¹ aren't listed.", "free_per_cm": [464, 464, 378, 138, 125, 125], "adsorbed_per_cm": [348, 324, 263, 203, 146, 146, 128], "change_of_zero_point_energy_on_adsorption_eV": 0.0}, "structure": {"about": "In Å, from the slab's nearest atom, with z along the outward normal.", "cell_ang": [[10.951, 0.0, 0.0], [-3.65, 10.325, 0.0], [0.0, 0.0, 28.0]], "adsorbate": ["Ga 1.30 -0.92 2.09", "Cl 3.18 0.04 2.79", "Cl 1.02 -3.01 2.79", "Cl -0.53 0.38 2.62"], "nearest_atoms_of_the_slab": ["W 0.00 0.00 0.00", "W 2.83 0.02 0.03", "W 0.92 -2.67 0.03", "W -2.72 -0.03 -0.04", "W -0.88 2.58 -0.04", "W 3.71 -2.62 -0.05", "W 1.86 -5.21 -0.04", "W 5.54 -0.02 -0.04", "W -1.83 -2.63 -0.05", "W 1.87 2.60 -0.05"]}}, "orbital_levels_from_the_vacuum_eV": {"about": "An empty level within 1.2 eV of the vacuum is left out.", "r²SCAN+rVV10": {"free_adsorbate": {"highest_filled": -8.37, "lowest_empty": -2.71}}}, "runs_below": "They are those on the slab with its adsorbate, and any that ran out of memory. The references' had like inputs, and are left out with their warnings. The first steps were stopped after six on purpose, which the DFT code can call a failure.", "run_times": ["relaxations with a learned potential, and not DFT (68 atoms): 28 s on one shared H100.", "search for poses with the learned potential PET-MAD-S 1.6.0 and D3 (68 atoms): 381 s on 16 vCPUs (Intel Xeon).", "r²SCAN+rVV10 first steps from several poses in the DFT code, 4 runs (68 atoms): 484 to 1,368 s each on 8 vCPUs (AMD EPYC).", "r²SCAN+rVV10 relaxation (68 atoms): 317 s on 8 vCPUs (AMD EPYC).", "r²SCAN+rVV10 forces at displaced structures, for vibrations, in the DFT code (68 atoms): 8,404 s on 8 vCPUs (Intel Xeon).", "run in the DFT code that needed more memory, 2 runs: 329 to 362 s each on 8 vCPUs (AMD EPYC).", "r²SCAN+rVV10 single point (68 atoms): 666 s on 16 vCPUs (Intel Xeon).", "r²SCAN+rVV10 single point (68 atoms): 311 s on 8 vCPUs (AMD EPYC).", "rev-vdW-DF2 relaxation, 2 runs (68 atoms): 378 to 649 s each on 8 vCPUs (AMD EPYC, Intel Xeon).", "rev-vdW-DF2 single point, 2 runs (68 atoms): 119 to 160 s each on 8 vCPUs (AMD EPYC, Intel Xeon).", "vdW-DF2 relaxation, 2 runs (68 atoms): 475 to 1,218 s each on 8 vCPUs (AMD EPYC).", "vdW-DF2 single point, 2 runs (68 atoms): 61 to 102 s each on 16 vCPUs (AMD EPYC, Intel Xeon)."]}